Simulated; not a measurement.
{"formula": "AgGaSe2", "space_group": "I-42d", "property": "point defect", "of": {"defect": "Sr on Ag's site"}, "method": {"name": "r²SCAN supercell at one k-point, searched from several starting structures in PBEsol, corrected for its size, and set against HSE06's band edges", "program": "VASP 6.6.1, with our DFT code for the band edges and the permittivity, and pydefect 0.10.1 for the correction", "known_error": "Twenty donors' levels were 0.15 eV from measured ones on average, but the seven deeper than 0.1 eV were 0.4 off and the worst 1.4; formation energies were 0.5 eV off for Schottky and Frenkel pairs, nearly all in halides, and a like calculation of neutral oxygen vacancies was 0.8 eV off."}, "notes": ["Charges from +1 to −1 were calculated, in a supercell of 48 atoms whose images lie 11.0 Å apart. There, at one mean-value k-point, away from Γ, VASP relaxed eight defect structures with PBEsol, and then, with r²SCAN, the best at each charge that the defect held. A relaxation stops, often at its first step in the second functional, once it is predicted to gain under 4 meV more in the first or 8 meV in the second, and that gain is counted. One that runs out of steps may have up to 50 meV left. The size correction (after Kumagai and Oba) uses a static permittivity of 10.6.", "A DX centre isn't ruled out, since the search has missed that deep state of charge −1 in other such donors. Only the nearest neighbours are listed, so longer bonds may be left out.", "The remaining notes are on the crystal's structure and ground state.", "r²SCAN puts Cu's and Ag's filled d levels too high, so such a compound's gap is typically 0.6 to 1.1 eV too narrow, and can close."], "structure": {"cell": {"a": 6.016, "c": 10.995}, "sites": [["Ag", "4a", 0, 0, 0], ["Ga", "4b", 0, 0, 0.5], ["Se", "8d", 0.2823, 0.25, 0.125]], "relaxed_in": "r²SCAN", "starting_structure": "a measured one from the Crystallography Open Database"}, "values": {"host_band_gap_eV": 1.4, "stable_charges": [1, 0], "further_charges_may_be_stable": true, "transition_levels": [{"charges": "+1/0", "above_valence_band_eV": 1.39, "below_conduction_band_eV": 0.01, "kind": "shallow donor"}], "formation_energy_with_fermi_level_at_valence_band_top_eV": {"+1": 0.46, "0": 1.84}, "formation_energy_with_fermi_level_in_mid_gap_eV": 1.16, "growth_for_these_energies": {"favours_the_defect": "most", "chemical_potentials_from_elements_at_0_K_eV": {"Sr": -4.32, "Ag": 0.0}, "in_equilibrium_with": ["elemental Ag", "solid SrGa₂Se₄ from the Materials Project"]}}, "ground_state": {"method": "r²SCAN", "program": "our DFT code", "energy_above_hull_meV_per_atom": 0, "magnetic_order": "none"}, "notes_on_the_results": {"notes": ["Aligned by the mean electrostatic potential, HSE06's valence-band top lies 0.36 eV below r²SCAN's, and its conduction-band bottom 0.23 eV above r²SCAN's, whose gap is 0.81 eV with the supercell's settings. Unless it is said below, a deep level stays put while those edges move, so its depth changes by that edge's shift.", "The level (+1/0) is shallow: no deeper state of its electron was found by a search that began in PBEsol, and a hydrogen-like model with a calculated band mass of 0.12 free-electron masses binds it by roughly 0.014 eV.", "At a charge of +1, it has 4 Se at 2.94 Å, where Ag had 4 Se at 2.65 Å."]}, "run_times": {"this_property": ["Our DFT code, r²SCAN single point (8 atoms, 75 k-points): 5 s on 4 vCPUs (Intel Xeon 6975P-C).", "Our DFT code, HSE06 single point with band energies (8 atoms, 75 k-points, bands at 2 k-points): 47 s on 16 vCPUs (AMD EPYC).", "Our DFT code, r²SCAN single point with band energies (8 atoms, 5×5×5 k-mesh, bands at 4 k-points): 12 s on 4 vCPUs (AMD EPYC).", "Our DFT code, r²SCAN DFPT Γ-point phonons, permittivity and Born charges with their ground state (8 atoms, 5×5×5 k-mesh, 5×5×5 k-mesh for the density and further k-points of its own for the field's response): 45 s on 16 vCPUs (AMD EPYC).", "pydefect, finite-size charge corrections, 7 runs: 1 to 2 s each on 4 vCPUs, summing to 13 s.", "Its runs, timed or not, include those on the perfect crystal, and any on an element, but not those behind its hull of competing phases."]}}